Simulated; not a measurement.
{"formula": "In3SbTe2", "space_group": "Immm", "property": "electron–phonon coupling and superconductivity", "method": {"name": "Harmonic phonons and their coupling to the electrons by linear response in PBEsol, with spin–orbit coupling, and then the isotropic Eliashberg equations, with an assumed μ* of 0.13, the conventional value (arXiv:cond-mat/9604124), which we take at the phonons' root mean square energy", "program": "dft", "known_error": "In our tests on 11 heavy superconductors it gave 0.4 to 3.4 times the measured transition temperatures, and typically 0.8 times."}, "notes": ["The mesh of phonons stands for a supercell 13 Å wide. The electrons' smearing of 0.4 eV, with which the phonons were calculated, can hide a weak charge-density wave. For the sums over the Fermi surface, the phonons and their coupling were interpolated onto a much denser mesh.", "A transition temperature of zero means that none was found down to 0.1 K.", "Our own script gets the gap at 0 K, which is Δ and not 2Δ, from the isotropic transition by Mitrović's fit, the coherence length from that gap, and the penetration depth from λ and the plasma energy, as means over directions for a crystal without defects.", "It's in PBEsol since we don't run r²SCAN's linear response with spin–orbit coupling."], "caution": "Some of these results are doubtful; see the notes after them.", "structure": {"cell": {"a": 4.344, "b": 6.1, "c": 13.062}, "sites": [["In", "2a", 0, 0, 0], ["In", "4i", 0, 0, 0.3413], ["Sb", "2d", 0.5, 0, 0.5], ["Te", "4j", 0.5, 0, 0.1718]], "relaxed_in": "r²SCAN+rVV10", "starting_structure": "a calculated one from the Materials Project"}, "values": {"electron_phonon_coupling_lambda": 0.41, "lambda_by_the_element_that_moves": {"In": 0.2, "Sb": 0.07, "Te": 0.14}, "three_lowest_branches_share_of_lambda_percent": 17, "most_strongly_coupled_share_of_the_zone_that_gives_half_of_lambda_percent": 46, "superconducting_temperature_K": 0.22, "superconducting_temperature_at_other_mu_star_K": {"0.10": 0.49, "0.16": 0}, "superconducting_temperature_anisotropic_K": 0.22, "superconducting_temperature_by_mcmillans_formula_K": 0.25, "superconducting_temperature_by_allen_and_dynes_formula_K": 0.25, "superconducting_gap_meV": 0.033, "london_penetration_depth_nm": 40, "coherence_length_nm": 5100, "sommerfeld_coefficient_with_phonon_enhancement_mJ_per_K2_per_mol_of_formula_units": 5.9, "states_of_both_spins_at_fermi_level_per_eV_per_atom": 0.3, "plasma_energy_eV": 5.9, "root_mean_square_fermi_speed_1e6_m_per_s": 1.12, "coupling_weighted_logarithmic_mean_phonon_energy_meV": 9.6, "coupling_weighted_root_mean_square_phonon_energy_meV": 11, "lambda_times_mean_square_phonon_energy_meV2": 48, "phonon_energy_below_which_half_of_lambda_lies_meV": 11, "highest_phonon_energy_meV": 17}, "ground_state": {"method": "r²SCAN+rVV10", "program": "dft", "energy_above_hull_meV_per_atom": 43, "magnetic_order": "none"}, "notes_on_the_results": {"notes": ["The values aren't for the structure given, but for the one to which it relaxes again in PBEsol without dispersion forces or spin–orbit coupling, where its volume is 1.2% smaller.", "The anisotropic transition temperature is from equations that let the gap vary over the Fermi surface, and follow the density of states away from the Fermi level. At a quarter of that temperature, the middle 90% of the states at the Fermi level have gaps of 0.030 to 0.035 meV, a spread of 14% of their mean. With a transition under 1 K, that spread is unsure, and isn't among the values.", "With an eighth of the points on the mesh for the Fermi surface, λ comes out 1% higher, and the transition within 0.1 K. The full mesh's density of states is within 3% of the converged one. The phonons' own mesh wasn't refined. The phonons were calculated directly at none of the wavevectors that would double the primitive cell, so an instability there could be missed.", "The remaining notes are on the crystal's structure and ground state.", "Learned potentials relaxed some other structures of this formula and put them higher, and DFT didn't calculate them, so one may still be lower."]}, "run_times": {"this_property": ["PBEsol single point, 2 runs (6 atoms): 5 s (48 k-points) and 21 s (540 k-points) on 4 vCPUs.", "PBEsol relaxation, 2 runs (6 atoms, 4 steps): 7 s (240 k-points) and 22 s (540 k-points) on 4 vCPUs.", "PBEsol+SOC DFPT electron–phonon coupling with its ground state, Boltzmann resistivity and Eliashberg equations (6 atoms, 243 k-points, 9-point q-mesh, 4,608-point fine k- and q-mesh): 2.7 h on 60 vCPUs (Intel Xeon).", "Together these used 160 vCPU-hours."]}}